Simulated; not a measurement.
{"formula": "RhRuF6", "space_group": "P312", "property": "band gap", "method": {"name": "HSE06, without phonons or spin–orbit coupling", "program": "dft", "known_error": "In our one test on a magnet of a 4d or 5d metal HSE06's gap was about 2 eV wider than the measured one, and in 44 magnetic insulators of 3d metals it missed by 0.7 eV on average."}, "notes": ["Whether the gap is direct is judged in the zone of the magnetic cell, which is twice as large as the crystal's primitive cell and folds its bands.", "An atomic sphere holds only a third to three quarters of a 4d or 5d ion's spin.", "The remaining notes are on the crystal's structure and ground state.", "r²SCAN can choose the wrong magnetic order, or give one to a crystal that really has none."], "caution": "The crystal's structure or ground state is in some doubt; see the notes after the results.", "values": {"band_gap_eV": 2.5, "gap_type": "indirect", "least_direct_gap_eV": 2.54, "sizes_of_the_largest_moments_within_atomic_spheres_μB": {"Ru": 0.66}}, "structure": {"cell": {"a": 4.84, "c": 4.57}, "sites": [["Rh", "1a", 0, 0, 0], ["Ru", "1d", "1/3", "2/3", 0.5], ["F", "6l", 0.3438, 0.0057, 0.2476]], "relaxed_in": "r²SCAN", "starting_structure": "a calculated one from the Alexandria database"}, "ground_state": {"method": "r²SCAN", "program": "dft", "energy_above_hull_meV_per_atom": 18, "band_gap_eV": 0.75, "magnetic_order": "antiferromagnetic", "kind_of_order_is_decided_in_this_method": false}, "notes_on_the_results": {"notes": ["The remaining notes are on the crystal's structure and ground state.", "The crystal lies 18 meV per atom above another structure of this formula, one from OQMD in space group R-3.", "The magnetic order is undecided, since the lowest states are too close to rank with confidence.", "The gap depends on the order: in r²SCAN and on the same k-points, another state, with a net moment of 1.0 μB per formula unit, has a gap that is 0.13 eV narrower.", "The ground state leaves out spin–orbit coupling, which is strong on Ru, and can change or remove the moments, and with them the order and any gap."]}, "run_times": {"this_property": ["HSE06 single point with band energies (16 atoms, 45 k-points, bands at 8 k-points, spin-polarised): 96 s on 16 vCPUs (AMD EPYC)."]}}